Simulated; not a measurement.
{"formula": "Pt2FeAl", "space_group": "P4/mmm", "property": "Bader charges", "method": {"name": "r²SCAN, with Bader's analysis of the density", "program": "our DFT code", "known_error": "In our tests on over 100 crystals, our DFT code's and VASP's mean charges of an element differed by 0.01 e in the median, and by about 0.3 e at most, in perchlorates, where our DFT code's match a calculation with all the electrons."}, "notes": ["A Bader charge is not an oxidation state: in a salt it's usually smaller, and in an alloy it also counts how the atoms share the space.", "Our own script averages the atoms' charges, and gives any maximum of the density on a bond between two like atoms of a non-metal or metalloid to those atoms.", "Electrons between the atoms, as in an electride, count as an atom's unless the density has a maximum there.", "The values leave out spin–orbit coupling.", "The remaining notes are on the crystal's structure and ground state.", "r²SCAN puts the magnetic metals Cr, Fe and Co too low in energy beside many of their compounds, so one that has been made can seem unstable, most of all where that element is among its competing phases.", "r²SCAN can give a metal moments that are too large, or that the real one lacks, and can choose the wrong order."], "caution": "The crystal's structure or ground state is in some doubt; see the notes after the results.", "structure": {"cell": {"a": 2.795, "c": 7.213}, "sites": [["Pt", "2g", 0, 0, 0.2606], ["Fe", "1c", 0.5, 0.5, 0], ["Al", "1d", 0.5, 0.5, 0.5]], "relaxed_in": "r²SCAN", "starting_structure": "a calculated one from the Alexandria database"}, "values": {"mean_charges_e": {"Pt": -1.48, "Fe": 0.75, "Al": 2.21}, "mean_basin_volumes_Å3": {"Pt": 20.6, "Fe": 10.6, "Al": 4.6}}, "ground_state": {"method": "r²SCAN", "program": "our DFT code", "energy_above_hull_meV_per_atom": 25, "magnetic_order": "antiferromagnetic", "kind_of_order_is_decided_in_this_method": false}, "notes_on_the_results": {"notes": ["The remaining notes are on the crystal's structure and ground state.", "The magnetic order is undecided, since the lowest states are too close to rank with confidence."]}, "run_times": {"this_property": ["Our DFT code, r²SCAN single point with Bader charges (8 atoms, 1,944 k-points, spin-polarised): 20 s on 16 vCPUs (AMD EPYC)."]}}